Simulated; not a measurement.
{"formula": "MgHg3Se4", "space_group": "P-43m", "property": "point defect", "of": {"defect": "interstitial Hg"}, "method": {"name": "r²SCAN+rVV10 supercell at one k-point, searched from several starting structures in PBEsol, corrected for its size, and set against HSE06's band edges", "program": "VASP 6.6.1, with our DFT code for the band edges and the permittivity, and pydefect 0.10.1 for the correction"}, "notes": ["Charges from +2 to 0 were calculated, in a supercell of 48 atoms whose images lie 10.5 Å apart. There, at one mean-value k-point, away from Γ, VASP relaxed 17 defect structures with PBEsol, and then, with r²SCAN+rVV10, the best at each charge that the defect held. A relaxation stops, often at its first step in the second functional, once it is predicted to gain under 4 meV more in the first or 8 meV in the second, and that gain is counted. One that runs out of steps may have up to 50 meV left. The size correction (after Kumagai and Oba) uses a static permittivity of 18.2, from our DFT code's perturbation theory with r²SCAN. That functional gives this crystal a direct gap of only 0.33 eV, so the permittivity is a rough one, from a coarse k-mesh that avoids the points of high symmetry.", "The remaining notes are on the crystal's structure and ground state.", "The ground state's two gaps alone don't show whether spin–orbit coupling has inverted the bands."], "caution": "Some of these results are doubtful; see the notes after them.", "structure": {"cell": {"a": 6.089}, "sites": [["Mg", "1a", 0, 0, 0], ["Hg", "3c", 0, 0.5, 0.5], ["Se", "4e", 0.2437, 0.2437, 0.2437]], "relaxed_in": "r²SCAN+rVV10", "starting_structure": "a calculated one, made by putting other elements into a structure from the Materials Project or the Crystallography Open Database and relaxing it with the learned potential PET-OMat"}, "values": {"host_band_gap_eV": 0.77, "stable_charges": [2, 1, 0], "further_charges_may_be_stable": true, "transition_levels": [{"charges": "+2/+1", "above_valence_band_eV": 0.75, "below_conduction_band_eV": 0.01, "kind": "shallow donor"}, {"charges": "+1/0", "above_valence_band_eV": 0.76, "below_conduction_band_eV": 0.0, "kind": "shallow donor"}], "formation_energy_with_fermi_level_at_valence_band_top_eV": {"+2": -0.71, "+1": 0.04, "0": 0.8}, "formation_energy_with_fermi_level_in_mid_gap_eV": 0.05, "growth_for_these_energies": {"favours_the_defect": "most", "chemical_potentials_from_elements_at_0_K_eV": {"Hg": 0.0}, "in_equilibrium_with": ["the phases into which the crystal would decompose, in its place", "elemental Hg"]}, "opposite_growth": {"chemical_potentials_from_elements_at_0_K_eV": {"Hg": -0.44}, "in_equilibrium_with": ["the phases into which the crystal would decompose, in its place", "solid HgSe from the Materials Project", "solid MgSe from the Materials Project", "solid MgSe₂ from the Materials Project"], "adds_to_formation_energy_eV": 0.44}}, "ground_state": {"method": "r²SCAN+rVV10", "program": "our DFT code", "energy_above_hull_meV_per_atom": 37, "magnetic_order": "none"}, "notes_on_the_results": {"notes": ["Aligned by the mean electrostatic potential, HSE06's valence-band top lies 0.25 eV below r²SCAN+rVV10's, and its conduction-band bottom 0.24 eV above r²SCAN+rVV10's, whose gap is 0.28 eV with the supercell's settings. These values leave out spin–orbit coupling, which narrows the ground state's gap by 0.10 eV. Unless it is said below, a deep level stays put while those edges move, so its depth changes by that edge's shift.", "The level (+2/+1) is shallow: no deeper state of its electron was found by a search that began in PBEsol, and a hydrogen-like model with a calculated band mass of 0.072 free-electron masses binds it by roughly 0.012 eV. The level (+1/0) is shallow: no deeper state of its electron was found by a search that began in PBEsol, and a hydrogen-like model with a calculated band mass of 0.072 free-electron masses binds it by under 0.01 eV.", "At a charge of +2, it has 4 Se at 2.62 to 2.77 Å and 1 Mg at 3.18 Å, and one Mg atom has moved 3.0 Å away from it.", "These energies put the crystal 37 meV per atom above its competing phases of other formulas, so it is taken as level with them, which narrows the chemical potentials' range or fixes them.", "No run was made at a negative charge, since the search stops where PBEsol shows no level of the defect's own for more electrons, so such a state isn't ruled out. At charges of +2 and 0, six of the structures began with this Hg exchanged with a nearby Mg, or in a further void, between cations. Low-lying results were relaxed at neighbouring charges too. The promising ones were relaxed with r²SCAN+rVV10 too, and were to count only where they lay over 0.05 eV below the best other structure. In VASP's runs with r²SCAN+rVV10, those led to a lower structure than the rest of the search did, by 0.39 eV at +2. At +2 this Hg has taken the place of one Mg, and lies 0.21 Å from that site. So the defect is there really Hg on Mg's site, with an interstitial Mg 3.18 Å away. At +2 that Mg has 4 Se at 2.60 Å. No barrier between the forms was calculated, so a higher one may persist, with other levels. With a shallow or a trapped carrier, the defect keeps the form that it has at the charge which binds that carrier. The distortions that might trap a carrier at +2 were sought only on the Hg and the atoms nearest it, which needn't include the displaced Mg. Once this Hg has the site of one Mg, and that atom lies about 4.7 Å away or more, the two are taken as separate defects, and aren't counted here. Those may together cost less.", "With the Fermi level less than 0.36 eV above the valence-band top its energy is below zero, so it would form until it had pushed the Fermi level back.", "Only its likeliest places were calculated, so a lower one may have been missed. With so narrow a gap in r²SCAN the bands are far from parabolic, so the band mass is rough, and so is a shallow level's depth. Only the nearest neighbours are listed, so longer bonds may be left out.", "Another form of this crystal is 1 meV per atom lower, so this one may be unstable to a distortion that this supercell can't hold.", "The remaining notes are on the crystal's structure and ground state.", "In r²SCAN+rVV10, a gap as narrow as this crystal's is often half the real one, or less."], "on_the_method": {"known_error": "This sort of defect wasn't checked systematically, but donors' levels deeper than 0.1 eV were 0.4 eV from measured ones on average, and anion vacancies' 0.6 eV; formation energies were 0.5 eV off for Schottky and Frenkel pairs, nearly all in halides, and a like calculation of neutral oxygen vacancies was 0.8 eV off."}}, "run_times": {"this_property": ["Our DFT code, r²SCAN single point, 2 runs (8 atoms): 5 s (54 k-points) and 7 s (256 k-points) on 4 vCPUs (AMD EPYC).", "Our DFT code, r²SCAN single point with band energies, 3 runs (8 atoms, 5×5×5 k-mesh): from 6 s (bands at 2 k-points) to 10 s (bands at 36 k-points) on 4 vCPUs (AMD EPYC), summing to 25 s.", "Our DFT code, HSE06 single point with band energies (8 atoms, 5×5×5 k-mesh, bands at 1 k-point): 47 s on 16 vCPUs (AMD EPYC).", "Our DFT code, r²SCAN single point with band energies (8 atoms, 5×5×5 k-mesh, bands at 4 k-points): 7 s on 4 vCPUs (AMD EPYC).", "Our DFT code, r²SCAN DFPT permittivity and Born charges with their ground state (8 atoms, 32 k-points): 3.6 min on 4 vCPUs (AMD EPYC).", "Our DFT code, r²SCAN DFPT Γ-point phonons with their ground state (8 atoms, 32 k-points): 11 min on 4 vCPUs (AMD EPYC).", "pydefect, finite-size charge corrections, 15 runs: 2 to 4 s each on 4 vCPUs (AMD EPYC), summing to 46 s.", "Its runs, timed or not, include those on the perfect crystal, and any on an element, but not those behind its hull of competing phases."]}}